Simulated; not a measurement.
{"formula": "BiMnO(AsO4)", "space_group": "P-1", "property": "electronic permittivity and Born charges", "method": {"name": "HSE06 perturbation theory, with the ions held, on the structure from r²SCAN+U (U = 1.7 eV on Mn), in its magnetic order", "program": "dft", "known_error": "In our tests of HSE06 on 15 magnetic insulators, beside four in which it gave no value or didn't finish, the electronic permittivity was typically 6% from the measured one, and no crystal's mean error was much over 10%, except in two compounds of Eu, whose values were 20 and 51% too high."}, "notes": ["The indices and the reflectance, at normal incidence, hold well below the gap and above the vibrations, and the polarisability is by Clausius and Mossotti's relation. A single permittivity is a mean over directions, and the single index and the reflectance follow from the mean electronic permittivity. The principal indices are listed lowest first, and the birefringence is their spread.", "Tensors have x along a and y in the plane of a and b, and a Born tensor is that of the atom at its site's listed position, with a row for each direction of the field. An element's sites are numbered in the structure's order.", "The structure's stability wasn't tested in HSE06.", "The values leave out spin–orbit coupling.", "The remaining notes are on the crystal's structure and ground state.", "In our tests on oxides of divalent Mn or Ni, the gap in r²SCAN with a U was mostly too narrow, by up to 1.8 eV.", "With spin–orbit coupling a gap in r²SCAN+U is usually too narrow, so it needn't be nearer the real one than the gap without.", "r²SCAN+U can choose the wrong magnetic order, or give one to a crystal that really has none."], "caution": "The crystal's structure or ground state is in some doubt; see the notes after the results.", "structure": {"cell": {"a": 5.383, "b": 6.922, "c": 6.917, "alpha": 109.42, "beta": 96.45, "gamma": 109.05}, "sites": [["Bi", "2i", 0.0881, 0.027, 0.2565], ["Mn", "2i", 0.3269, 0.7159, 0.8669], ["As", "2i", 0.3489, 0.6193, 0.3224], ["O", "2i", 0.0967, 0.3752, 0.2828], ["O", "2i", 0.2218, 0.7245, 0.1637], ["O", "2i", 0.2637, 0.0469, 0.003], ["O", "2i", 0.3679, 0.407, 0.7397], ["O", "2i", 0.429, 0.7917, 0.5819]], "relaxed_in": "r²SCAN+U (U = 1.7 eV on Mn)", "starting_structure": "a calculated one from the Materials Project"}, "values": {"electronic_permittivity": 3.94, "refractive_index": 1.98, "principal_refractive_indices": [1.935, 1.978, 2.04], "birefringence": 0.105, "reflectance_below_the_gap": 0.109, "electronic_polarisability_Å3_per_formula_unit": 13.2, "electronic_permittivity_tensor": [[3.87, -0.11, 0.16], [-0.11, 3.93, -0.05], [0.16, -0.05, 4.01]], "born_charges_e": [{"site": "Bi", "mean": 4.09, "tensor": [[3.96, -0.54, 0.61], [-0.75, 4.31, 0.2], [0.86, -0.09, 4.01]]}, {"site": "Mn", "mean": 2.52, "tensor": [[2.85, -0.09, -0.18], [0.16, 2.26, 0.19], [-0.27, 0.13, 2.45]]}, {"site": "As", "mean": 3.75, "tensor": [[3.22, -0.08, 0.71], [0.1, 4.12, -0.36], [0.26, 0.28, 3.91]]}, {"site": "O1", "mean": -2.1, "tensor": [[-1.7, -0.03, -0.34], [-0.33, -3.33, -0.3], [-0.28, -0.54, -1.27]]}, {"site": "O2", "mean": -2.12, "tensor": [[-1.89, 1.0, -0.19], [1.13, -2.7, 0.52], [-0.07, 0.46, -1.77]]}, {"site": "O3", "mean": -2.28, "tensor": [[-2.37, -0.07, -0.44], [-0.21, -1.5, 0.12], [-0.27, 0.39, -2.97]]}, {"site": "O4", "mean": -1.8, "tensor": [[-2.12, 0.08, 0.27], [0.14, -1.76, -0.13], [0.28, -0.27, -1.53]]}, {"site": "O5", "mean": -2.06, "tensor": [[-1.95, -0.27, -0.43], [-0.24, -1.39, -0.23], [-0.52, -0.37, -2.83]]}]}, "ground_state": {"method": "r²SCAN+U", "program": "dft", "energy_above_hull_meV_per_atom": 0, "magnetic_order": "antiferromagnetic"}, "notes_on_the_results": {"notes": ["The remaining notes are on the crystal's structure and ground state.", "The ground state's band edges weren't searched for again with spin–orbit coupling, so its gap with that may be too wide."]}, "run_times": {"this_property": ["HSE06 single point (32 atoms, 12 k-points, spin-polarised): 88 s on 16 vCPUs (AMD EPYC).", "HSE06 DFPT permittivity and Born charges with their ground state (32 atoms, 12 k-points, further k-points of its own for the field's response, spin-polarised): 12 min on 32 vCPUs (AMD EPYC).", "Together these used 6.6 vCPU-hours."]}}